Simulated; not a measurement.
{"formula": "Ga2O3", "space_group": "Pbcn", "property": "point defect", "of": {"defect": "Si on Ga's site"}, "method": {"name": "HSE06 supercell at one k-point, with the atoms held where r²SCAN left them after a search in PBEsol, and corrected for its size", "program": "VASP 6.6.1, with our DFT code for the band gap and the permittivities, and pydefect 0.10.1 for the correction"}, "notes": ["Charges from +1 to −1 were calculated, in a supercell of 80 atoms whose images lie 10.0 Å apart. There, at one mean-value k-point, away from Γ, VASP relaxed ten defect structures with PBEsol, and then, with r²SCAN, the best at each charge that the defect held. A relaxation stops, often at its first step in the second functional, once it is predicted to gain under 4 meV more in the first or 8 meV in the second, and that gain is counted. One that runs out of steps may have up to 50 meV left. The size correction (after Kumagai and Oba) uses a static permittivity of 13.2 to 19.3 by axis.", "Only the nearest neighbours are listed, so longer bonds may be left out.", "The remaining notes are on the crystal's structure and ground state.", "The gap in r²SCAN is typically 20 to 30% too narrow, by our tests."], "caution": "Some of these results are doubtful; see the notes after them.", "values": {"host_band_gap_eV": 4.3, "stable_charges": [1, 0], "transition_levels": [{"charges": "+1/0", "above_valence_band_eV": 4.28, "below_conduction_band_eV": 0.01, "kind": "shallow donor"}]}, "measured": ["Measured on Ga2O3 (β, C2/m): defect level below the conduction band 30 meV (for Si, donor, low donor concentration limit, approximate, temperature-dependent Hall effect).", "Measured on Ga2O3 (β, C2/m): defect level below the conduction band 28.5 meV (single crystal, for Si, donor, donor density 1.43e17 cm-3, CZ bulk, temperature-dependent Hall effect).", "Measured on Ga2O3 (β, C2/m): defect level below the conduction band 31 meV, or 0.031 eV (single crystal, for Si, donor, donor density 1.4e17 cm-3, EFG bulk, temperature-dependent Hall effect).", "Measured on Ga2O3 (β, C2/m): defect level below the conduction band 0.03 eV (for Si, shallow donor, temperature-dependent Hall effect).", "Measured on Ga2O3 (β, C2/m): defect level below the conduction band 30 meV, or 0.03 eV (for Si, donor, low donor concentration limit, approximate, temperature-dependent Hall effect).", "Measured on Ga2O3 (β, C2/m): defect level below the conduction band 30 meV (for Si, shallow donor, temperature-dependent Hall effect)."], "structure": {"cell": {"a": 7.351, "b": 4.996, "c": 5.11}, "sites": [["Ga", "8d", 0.1138, 0.2473, 0.0286], ["O", "4c", 0, 0.9525, 0.25], ["O", "8d", 0.1538, 0.3925, 0.3971]], "relaxed_in": "r²SCAN", "starting_structure": "a calculated one from the Materials Cloud three-dimensional crystals database, as copied in the data set Massive Atomic Diversity"}, "ground_state": {"method": "r²SCAN", "program": "our DFT code", "energy_above_hull_meV_per_atom": 77, "magnetic_order": "none"}, "notes_on_the_results": {"notes": ["VASP then ran HSE06 on two of the defect's structures and on the perfect cell, with the atoms held. Those are the states that were stable in r²SCAN or might become so, and the hybrid hasn't tested any other charge. The valence-band top is the perfect cell's highest level, moved by r²SCAN's step from its k-point to the true top, and the gap of 4.3 eV is HSE06's by our DFT code.", "As the Fermi level rises through the gap, the defect's charge goes from +1 to 0. (+1/0) is shallow: no deeper state of its electron was found, and a hydrogen-like model with a calculated band mass of 0.24 free-electron masses binds it by roughly 0.013 eV. No negative state was found to be stable in the gap.", "Counting from the valence-band top, the study from r²SCAN's energies, in the same gap, has (+1/0) shallow, about 0.013 eV from the conduction-band bottom by a hydrogen-like model.", "At a charge of +1, it has 6 O at 1.77 to 1.94 Å, where Ga had 6 O at 1.93 to 2.13 Å.", "In HSE06 some of the charge is in a band at a charge of 0, so that state is left out.", "At a charge of −1 the extra electrons spread widely from each of the search's usual starting structures that settled in PBEsol, whose conduction band lies too low. So four distorted starting structures were relaxed again at a k-point where that band lies 1.06 eV higher. None gave a settled structure with those electrons localised in the gap. A DX centre isn't ruled out.", "These further numbers aren't settled. A state at a charge of 0 isn't counted, since some of the charge is in a band. If it is counted, then by HSE06's own states, at +1 and 0, (+1/0) lies 0.76 eV inside the conduction band. The energy of so spread an electron depends on the cell. At its one k-point, the perfect crystal's lowest empty level lies 1.10 eV above the conduction-band bottom, and the electron gains up to 0.17 eV by exchange with itself.", "A shallow level's depth isn't the hybrid's own, since the model takes its mass and permittivity from the study in r²SCAN. HSE06 often makes so wide a gap too narrow, by a few tenths of an eV or, in the widest, by over 2 eV, so levels may lie further from one edge or both than is given, and one just inside the true gap may be missed.", "The remaining notes are on the crystal's structure and ground state.", "The crystal lies 77 meV per atom above another structure of this formula, a measured one (COD 2004987) in space group C2/m."], "on_the_method": {"known_error": "Twenty donors' levels were 0.13 eV from measured ones on average, but the eight deeper than 0.1 eV were 0.3 off and the worst 1.2."}}, "run_times": {"this_property": ["Our DFT code, r²SCAN single point (20 atoms, 75 k-points): 8 s on 4 vCPUs (AMD EPYC).", "Our DFT code, HSE06 single point with band energies (20 atoms, 36 k-points, bands at 4 k-points): 67 s on 16 vCPUs (AMD EPYC).", "Our DFT code, r²SCAN single point with band energies (20 atoms, 96 k-points, bands at 4 k-points): 11 s on 4 vCPUs (AMD EPYC).", "Our DFT code, r²SCAN DFPT Γ-point phonons, permittivity and Born charges with their ground state (20 atoms, 75 k-points, further k-points of its own for the field's response): 37 s on 16 vCPUs (AMD EPYC).", "pydefect, finite-size charge corrections, 10 runs: 2 to 3 s each on 4 vCPUs (AMD EPYC), summing to 22 s.", "Its runs, timed or not, include those on the perfect crystal, and the semilocal search for the defect's structures."]}}